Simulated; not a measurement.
{"material": "Al(001) on K-ended KMgF₃(001) (cubic perovskite structure)", "family": "metal films on oxides and halides", "design": {"metal": "Al(001)", "substrate": "KMgF3(001):K"}, "interface": "Al(001) on K-ended KMgF₃(001) (cubic perovskite structure)", "metal_structure": "fcc", "model": "A clean film on a clean face, at 0 K. It is strained to a common cell with at least six of its atoms to a layer, and never to a smaller one or a multiple of that, even where the two lattices match, so it usually meets the face at many different sites. The work of adhesion is the work to part them, or twice the metal's surface energy if that is less. The contact angle follows from it by the Young–Dupré equation.", "method": "r²SCAN+rVV10 with PAW at 450 eV, in the DFT code. The learned potential PET-MAD searched for the face's reconstruction and the film's placing, and DFT relaxed the lowest that it found, with the ceramic's lower half held and the film's outer layers rigid. There is no dipole correction. Each material's crystal and surface energy, and an insulator's band edges, were calculated once beforehand, and aren't among this design's timed runs.", "check_against_measurements": {"summary": "The work of adhesion was compared with published wetting, mostly read at second hand (Harding 1970, Ogino 1973, Li 1992, Gladkikh 2015, and others). Nearly all is of liquid drops, whose works were divided by 0.78, the median ratio of the liquids' measured tensions to the calculated surface energies. On 46 pairs, changes were 0.73 J/m² off, against 0.84 for predicting none, but changes of substrate alone were no better than predicting none, and Fe, Co and Ni on silica came out about 1 J/m² too low. So the least change is supported only for a change of metal. A single contact angle, fitted to all pairs, does better, at 0.60. Pairs that reacted in the laboratory were left out, though some are allowed here, such as Ti on MgO. The angle was not scored, and the height and the barrier are unchecked. Three pairs that were found later, on Y₂O₃ and BaTiO₃, were missed by 0.4 to 0.6 J/m², and leave those figures nearly as they are. Only 16 of the listed crystals were compared, so the rest are unchecked, as are films of Sb, Bi and compounds.", "properties": {"work of adhesion": {"bar": "missed, with an error in a change of 0.73 J/m² where at most 0.45 was allowed, and 73% of signs right where 80% were needed", "least_change_taken_as_resolved": "0.8 J/m²"}}, "failed": {"a work of adhesion's change between two substrates": "an error in a change of 0.68 J/m², against a bar of 0.45 and 0.60 for predicting no change"}}, "warnings": ["This face's ending names its highest atoms, or an ionic crystal's highest cation, which needn't make up its whole outer plane."], "caution": "Some of these results are doubtful; see the notes after them.", "work_of_adhesion_J_per_m2": 0.3, "work_to_part_J_per_m2": 0.3, "work_to_part_before_sides_relax_J_per_m2": 0.65, "work_to_part_by_PET_MAD_J_per_m2": 0.17, "given_back_as_sides_relax_J_per_m2": {"film": 0.13, "ceramic": 0.22}, "contact_angle_degrees": 138, "metal_surface_energy_J_per_m2": 1.2, "ceramic_surface_energy_mean_of_both_faces_J_per_m2": 0.71, "first_layer_above_highest_ceramic_atom_angstrom": 2.59, "first_layer_to_nearest_ceramic_atom": {"Al–K": {"least_angstrom": 3.63, "mean_angstrom": 3.85, "film_atoms": 10, "film_atoms_near_the_least": 8, "near_means_within_angstrom": 0.35}, "Al–F": {"least_angstrom": 1.79, "mean_angstrom": 3.78, "film_atoms": 10, "film_atoms_near_the_least": 1, "near_means_within_angstrom": 0.35}, "Al–Mg": {"least_angstrom": 4.81, "mean_angstrom": 5.73, "film_atoms": 10, "film_atoms_near_the_least": 1, "near_means_within_angstrom": 0.35}}, "in_the_top_angstrom_of_a_cell_of_the_bare_face": "1 F and 1 K", "area_angstrom2": 78.5, "film_principal_strains": [-0.0068, -0.0068], "angle_as_laid_between_film_shortest_in_plane_bond_and_face_shortest_repeat_degrees": 8.1, "k_mesh": [3, 3, 1], "electron_barrier_with_HSE06_edges_eV": 4.21, "ceramic_HSE06_gap_on_its_mesh_eV": 9.72, "barrier_range_over_the_middle_atoms_eV": 0.47, "barrier_definition": "The bulk's HSE06 conduction edge, lined up on the electrostatic potential at the slab's middle atoms, less the slab's r²SCAN+rVV10 Fermi level. The range is the span of those atoms' line-ups. That span is between single sites of a thin, relaxed slab, and isn't the mean's error. In 173 test designs the innermost atoms alone moved the mean by at most about 0.25 eV.", "bulk_HSE06_and_r2SCAN_edges_seconds_on_16_CPUs": 21, "crystals": ["KMgF₃ is indexed in Pm-3m, with a = 3.962 Å, as DFT relaxed it. It started from the Crystallography Open Database's entry 9006966, which PET-MAD relaxed first."], "structure_relaxed_by_PET_MAD": {"cell_angstrom": [[3.962, 7.924, 0.0], [-7.924, 3.962, 0.0], [0.0, 0.0, 30.692]], "elements": ["K", "K", "K", "K", "K", "F", "F", "F", "F", "F", "Mg", "Mg", "Mg", "Mg", "Mg", "F", "F", "F", "F", "F", "F", "F", "F", "F", "F", "K", "K", "K", "K", "K", "F", "F", "F", "F", "F", "Mg", "Mg", "Mg", "Mg", "Mg", "F", "F", "F", "F", "F", "F", "F", "F", "F", "F", "K", "K", "K", "K", "K", "F", "F", "F", "F", "F", "Mg", "Mg", "Mg", "Mg", "Mg", "F", "F", "F", "F", "F", "F", "F", "F", "F", "F", "Al", "Al", "Al", "Al", "Al", "Al", "Al", "Al", "Al", "Al", "Al", "Al", "Al", "Al", "Al", "Al", "Al", "Al", "Al", "Al", "Al", "Al", "Al", "Al", "Al", "Al", "Al", "Al", "Al", "Al", "Al", "Al", "Al", "Al", "Al", "Al", "Al", "Al", "Al", "Al"], "positions_angstrom": [[-4.054, 3.894, 15.532], [-4.028, 8.022, 15.531], [-7.921, 3.962, 15.474], [0.072, 3.864, 15.532], [0.102, 7.99, 15.531], [-1.962, 1.973, 15.488], [-1.961, 5.907, 16.332], [-1.988, 9.907, 15.489], [-5.943, 5.93, 15.488], [1.992, 5.96, 15.486], [-1.973, 1.995, 13.535], [-1.977, 5.941, 13.405], [-1.982, 9.89, 13.536], [-5.925, 5.939, 13.535], [1.97, 5.948, 13.534], [-3.959, 1.979, 13.502], [-3.906, 5.948, 13.624], [-3.962, 9.889, 13.479], [0.008, 1.993, 13.479], [-0.048, 5.935, 13.621], [-1.985, 4.013, 13.624], [-1.972, 7.87, 13.625], [-5.926, 3.957, 13.482], [1.984, 3.961, 13.504], [1.97, 7.928, 13.478], [-3.981, 3.938, 11.502], [-3.982, 7.944, 11.501], [0.003, -0.002, 11.522], [0.025, 3.938, 11.501], [0.024, 7.944, 11.501], [-1.982, 2.026, 11.532], [-1.982, 5.942, 11.499], [-1.978, 9.86, 11.534], [-5.896, 5.945, 11.533], [1.938, 5.939, 11.532], [-1.981, 1.981, 9.528], [-1.981, 5.943, 9.528], [-1.981, 9.905, 9.528], [-5.943, 5.943, 9.528], [1.981, 5.943, 9.528], [-3.962, 1.981, 9.528], [-3.962, 5.943, 9.528], [-3.962, 9.905, 9.528], [0.0, 1.981, 9.528], [0.0, 5.943, 9.528], [-1.981, 3.962, 9.528], [-1.981, 7.924, 9.528], [-5.943, 3.962, 9.528], [1.981, 3.962, 9.528], [1.981, 7.924, 9.528], [-3.962, 3.962, 7.5], [-3.962, 7.924, 7.5], [-7.924, 3.962, 7.5], [0.0, 3.962, 7.5], [0.0, 7.924, 7.5], [-1.981, 1.981, 7.549], [-1.981, 5.943, 7.549], [-1.981, 9.905, 7.549], [-5.943, 5.943, 7.549], [1.981, 5.943, 7.549], [-1.981, 1.981, 5.614], [-1.981, 5.943, 5.614], [-1.981, 9.905, 5.614], [-5.943, 5.943, 5.614], [1.981, 5.943, 5.614], [-3.962, 1.981, 5.5], [-3.962, 5.943, 5.5], [-3.962, 9.905, 5.5], [0.0, 1.981, 5.5], [0.0, 5.943, 5.5], [-1.981, 3.962, 5.5], [-1.981, 7.924, 5.5], [-5.943, 3.962, 5.5], [-5.943, 7.924, 5.5], [1.981, 7.924, 5.5], [-0.645, 14.143, 19.055], [-1.172, 11.347, 19.118], [-1.609, 8.527, 19.062], [2.004, 13.813, 18.122], [-3.47, 14.574, 19.112], [-3.938, 11.81, 19.14], [-4.41, 9.048, 19.12], [1.658, 11.155, 19.05], [-6.699, 12.287, 19.114], [-3.276, 17.408, 19.06], [0.811, 15.36, 21.134], [0.44, 12.603, 21.134], [0.026, 9.834, 21.138], [-0.394, 7.065, 21.134], [-1.96, 15.776, 21.137], [-2.331, 12.996, 21.143], [-2.757, 10.208, 21.145], [-4.728, 16.192, 21.134], [-5.118, 13.422, 21.142], [-5.546, 10.635, 21.144], [-0.767, 14.197, 23.198], [-1.163, 11.424, 23.198], [-1.559, 8.65, 23.198], [2.007, 13.801, 23.198], [-3.54, 14.593, 23.198], [-3.936, 11.82, 23.198], [-4.332, 9.046, 23.198], [1.611, 11.027, 23.198], [-6.71, 12.216, 23.198], [-3.144, 17.367, 23.198], [0.818, 15.386, 25.192], [0.422, 12.612, 25.192], [0.026, 9.839, 25.192], [-0.37, 7.065, 25.192], [-1.955, 15.782, 25.192], [-2.351, 13.008, 25.192], [-2.748, 10.235, 25.192], [-4.729, 16.178, 25.192], [-5.125, 13.405, 25.192], [-5.521, 10.631, 25.192]]}, "structure_relaxed_by_DFT": {"cell_angstrom": [[3.962, 7.924, 0.0], [-7.924, 3.962, 0.0], [0.0, 0.0, 30.692]], "elements": ["K", "K", "K", "K", "K", "F", "F", "F", "F", "F", "Mg", "Mg", "Mg", "Mg", "Mg", "F", "F", "F", "F", "F", "F", "F", "F", "F", "F", "K", "K", "K", "K", "K", "F", "F", "F", "F", "F", "Mg", "Mg", "Mg", "Mg", "Mg", "F", "F", "F", "F", "F", "F", "F", "F", "F", "F", "K", "K", "K", "K", "K", "F", "F", "F", "F", "F", "Mg", "Mg", "Mg", "Mg", "Mg", "F", "F", "F", "F", "F", "F", "F", "F", "F", "F", "Al", "Al", "Al", "Al", "Al", "Al", "Al", "Al", "Al", "Al", "Al", "Al", "Al", "Al", "Al", "Al", "Al", "Al", "Al", "Al", "Al", "Al", "Al", "Al", "Al", "Al", "Al", "Al", "Al", "Al", "Al", "Al", "Al", "Al", "Al", "Al", "Al", "Al", "Al", "Al"], "positions_angstrom": [[-4.054, 3.88, 15.547], [-4.04, 8.018, 15.549], [-7.922, 3.962, 15.504], [0.08, 3.864, 15.547], [0.099, 8.0, 15.55], [-1.969, 1.976, 15.462], [-1.966, 5.895, 16.422], [-1.989, 9.906, 15.464], [-5.943, 5.932, 15.464], [1.986, 5.952, 15.463], [-1.974, 1.993, 13.53], [-1.979, 5.94, 13.398], [-1.985, 9.889, 13.532], [-5.927, 5.936, 13.531], [1.969, 5.947, 13.531], [-3.961, 1.978, 13.476], [-3.907, 5.945, 13.6], [-3.965, 9.891, 13.461], [0.007, 1.991, 13.46], [-0.051, 5.937, 13.599], [-1.983, 4.012, 13.596], [-1.976, 7.868, 13.604], [-5.929, 3.955, 13.461], [1.983, 3.96, 13.476], [1.971, 7.927, 13.46], [-3.984, 3.937, 11.515], [-3.985, 7.946, 11.515], [0.001, -0.001, 11.534], [0.025, 3.938, 11.515], [0.024, 7.947, 11.515], [-1.982, 2.024, 11.522], [-1.98, 5.943, 11.49], [-1.978, 9.859, 11.523], [-5.898, 5.944, 11.522], [1.938, 5.94, 11.522], [-1.981, 1.981, 9.528], [-1.981, 5.943, 9.528], [-1.981, 9.905, 9.528], [-5.943, 5.943, 9.528], [1.981, 5.943, 9.528], [-3.962, 1.981, 9.528], [-3.962, 5.943, 9.528], [-3.962, 9.905, 9.528], [0.0, 1.981, 9.528], [0.0, 5.943, 9.528], [-1.981, 3.962, 9.528], [-1.981, 7.924, 9.528], [-5.943, 3.962, 9.528], [1.981, 3.962, 9.528], [1.981, 7.924, 9.528], [-3.962, 3.962, 7.5], [-3.962, 7.924, 7.5], [-7.924, 3.962, 7.5], [0.0, 3.962, 7.5], [0.0, 7.924, 7.5], [-1.981, 1.981, 7.549], [-1.981, 5.943, 7.549], [-1.981, 9.905, 7.549], [-5.943, 5.943, 7.549], [1.981, 5.943, 7.549], [-1.981, 1.981, 5.614], [-1.981, 5.943, 5.614], [-1.981, 9.905, 5.614], [-5.943, 5.943, 5.614], [1.981, 5.943, 5.614], [-3.962, 1.981, 5.5], [-3.962, 5.943, 5.5], [-3.962, 9.905, 5.5], [0.0, 1.981, 5.5], [0.0, 5.943, 5.5], [-1.981, 3.962, 5.5], [-1.981, 7.924, 5.5], [-5.943, 3.962, 5.5], [-5.943, 7.924, 5.5], [1.981, 7.924, 5.5], [-0.685, 14.184, 19.094], [-1.176, 11.392, 19.112], [-1.574, 8.568, 19.096], [1.999, 13.816, 18.211], [-3.511, 14.583, 19.11], [-3.939, 11.82, 19.129], [-4.369, 9.059, 19.118], [1.622, 11.12, 19.091], [-6.7, 12.248, 19.116], [-3.237, 17.38, 19.092], [0.822, 15.372, 21.119], [0.433, 12.618, 21.12], [0.024, 9.84, 21.126], [-0.387, 7.059, 21.119], [-1.958, 15.782, 21.126], [-2.347, 13.01, 21.125], [-2.748, 10.228, 21.126], [-4.736, 16.192, 21.12], [-5.129, 13.412, 21.125], [-5.531, 10.629, 21.126], [-0.77, 14.193, 23.13], [-1.166, 11.42, 23.13], [-1.562, 8.646, 23.13], [2.004, 13.797, 23.13], [-3.543, 14.589, 23.13], [-3.939, 11.816, 23.13], [-4.336, 9.042, 23.13], [1.608, 11.024, 23.13], [-6.713, 12.212, 23.13], [-3.147, 17.363, 23.13], [0.815, 15.382, 25.125], [0.419, 12.608, 25.125], [0.023, 9.835, 25.125], [-0.373, 7.061, 25.125], [-1.958, 15.778, 25.125], [-2.354, 13.005, 25.125], [-2.751, 10.231, 25.125], [-4.732, 16.174, 25.125], [-5.128, 13.401, 25.125], [-5.524, 10.627, 25.125]]}, "notes_on_the_results": {"warnings": ["This interface has reacted: the film has pulled 1 F out of place, breaking each one's shortest bond to the ceramic. So these works are not those of an intact interface.", "The ceramic's top, from which the height is taken, is at its highest F, and 0.95 Å above the bare face's. Of the atoms in its outer 1 Å, 1 of 5 F has risen by 0.95 Å and 4 of 5 K have risen by 0.14 Å. The rest have kept their heights within 0.1 Å."]}, "run_times": ["search of a film's placings with PET-MAD (115 atoms): 114 s on 16 vCPUs (AMD EPYC).", "r²SCAN+rVV10 relaxation of a slab, 5 runs (40 to 115 atoms): 46 to 324 s each on 16 vCPUs (AMD EPYC, Intel Xeon).", "r²SCAN+rVV10 levels of a slab (115 atoms): 37 s on 16 vCPUs (AMD EPYC)."]}